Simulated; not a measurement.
{"molecule": "RuBr(CO)4", "what": "How bromotetracarbonylruthenium ionises, takes up an electron and breaks into ions, in the gas", "formula": "C4BrO4Ru", "ligands": {"CO": "carbonyl"}, "about": "Each species is calculated as one molecule in vacuum, in its lowest form found. Molecules are chosen to fill series, and some have never been made.", "series": ["The ions of MBr(CO)4, in the gas", "The ions of Ru(CO)4X, in the gas", "The ions of RuBrₙ(CO)4, in the gas", "The ions of RuBr(CO)ₙ, in the gas", "Ions by the loss of Br from MBr(CO)4, in the gas", "Ions by the loss of X from Ru(CO)4X, in the gas", "Ions by the loss of Br from RuBr(CO)ₙ, in the gas", "Ions by the loss of CO from MBr(CO)4, in the gas", "Ions by the loss of CO from Ru(CO)4X, in the gas", "Ions by the loss of CO from RuBrₙ(CO)4, in the gas", "Ions by the loss of CO from RuBr(CO)ₙ, in the gas"], "method": {"program": "PySCF 2.15.1, with density fitting. Our own code converges most of its orbitals, by direct minimisation, moves the atoms, and does some of its sums in a faster order.", "structures": "Relaxed in ωB97X-D3(BJ) and def2-TZVP (def2-SVP on C and H past 12 atoms), with core potentials beyond Kr, and with diffuse s and p functions for an anion. Differences of its forces gave the harmonic vibrations. Hirshfeld's charges and spins rest on spherical, spin-restricted Hartree–Fock atoms in their ground configurations, with fractional fillings.", "search": "A neutral's shapes, conformers and spins were searched with the learned potential OrbMol-v2, and then with DFT. Each ion was relaxed in its likely spins, first in def2-SVP, from the neutral's structure, from forms that the potential proposed and, with up to 8 atoms, from stretched and bent ones. It's the lowest form that any start reached, even if its bonds changed. Other isomers weren't searched for, and may lie lower.", "energies": "Differences of single points on those structures, with all electrons and scalar relativity (X2C), in x2c-TZVPPall with diffuse s, p and d functions (on H, x2c-TZVPall with a diffuse s). Each electronic state is the lowest found in ωB97X-D3(BJ), and the other methods start from it. Open shells are unrestricted, and so is a singlet where that was found to lower it. The main method is ωB97M-V, whose VV10 term is added after convergence, and B2GP-PLYP is a double hybrid. Each species has the spin that is lowest in ωB97M-V, unless all three other functionals put another lower. PBE0, and r²SCAN more so, tend to spread a hole or an extra electron too widely, which makes such ions too stable. An anion counts only if it holds its electron, in ωB97M-V and at its own structure, since the energy of one that doesn't depends on the basis.", "shared_terms": "Every method's value includes the same spin–orbit shift, from two-component X2C with Boettger's screening, in a split-valence basis, with 30% exact and 70% non-collinear Slater exchange, whose spin part is scaled where a transition metal's spin would otherwise change. In tests that scaling itself lowered a state by up to 0.14 eV (2% of an ionisation energy), and which states had it isn't recorded. The shift can also miss much of a degenerate level's lowering, which matters most in small radicals of heavy metals. Adiabatic values and thresholds are for 0 K, with the same unscaled zero-point energies. Vertical ones have none. An affinity is positive where the anion lies below the neutral.", "neutrals_whose_search_was_refined_in_PBE0-D3(BJ)_in_dft": ["Ru(CO)4", "CO"]}, "checks_against_measurements": ["On 24 measured vertical ionisation energies of transition metals' compounds (d⁰ and d¹⁰ halides and oxides, metallocenes and two carbonyls), ωB97M-V is off by a mean of 0.22 eV (2.3%), which passes the limit of 5% that was set beforehand, as do its trends. It had no case like this one, so this counts as unchecked.", "On 23 measured adiabatic ionisation energies of transition metals' compounds (small oxides, carbonyls, Cp compounds and three monofluorides), ωB97M-V is off by a mean of 0.22 eV (2.9%), which passes the limit of 5% that was set beforehand, as do its trends. It had no case like this one, so this counts as unchecked.", "On 36 measured adiabatic electron affinities of transition metals' compounds (mostly oxides and carbonyls, with only two halides), ωB97M-V is off by a mean of 0.20 eV (9.8%), which passes the limit of 12% that was set beforehand, as do its trends. It had no case like this one, so this counts as unchecked.", "On 14 measured vertical detachment energies (two thirds of them of metal halides' closed-shell anions), ωB97M-V is off by a mean of 0.13 eV (2.7%), but that is too few to judge. It gave no value for 1 more. Its mean signed error is -2.0%, and its largest is 0.22 eV. Its differences between related molecules are 17% off, and 5 of the 5 that are clearly not zero have the right sign. The other methods' mean errors are PBE0-D3(BJ) 11.1% on 14, r²SCAN-D4 15.0% on 14, B2GP-PLYP-D3(BJ) 5.4% on 14, CCSD(T) 1.2% on 14.", "On 16 measured thresholds of dissociative ionisation (of halomethanes, three hydrides and three carbonyls), ωB97M-V is off by a mean of 0.25 eV (2.1%), which passes the limit of 3% that was set beforehand, as do its trends. It had no case like this one, so this counts as unchecked.", "Vertical affinities and the other thresholds have no check of their own."], "check_of_the_search": "120 of these molecules, of up to 25 atoms, were drawn at random and calculated again from other starts, with twice the search. Of 63 main-group ones, 59 kept their ionisation energies and adiabatic affinity within 0.05 eV (about 0.5% of an ionisation energy), and in 1 a value changed by over 0.2 eV or only one search found the ion. Of 57 with a transition metal, 54 kept their ionisation energies and adiabatic affinity within 0.05 eV (about 0.5% of an ionisation energy), and in none a value changed by over 0.2 eV or only one search found the ion.", "check_in_a_second_code": "Psi4 1.11 repeated ωB97M-V's single points for 56 small molecules drawn at random, from its own first guess and with no search for the electronic state. Of 99 adiabatic ionisation energies and affinities, 88 agree within 0.02 eV (about 0.2% of an ionisation energy, or 1% of an affinity), and 9 differ by over 0.1 eV. In 8 of those Psi4's total energies are the higher, as they would be if it stopped in a higher state. The median difference is 0.3 meV. ", "doubts": ["Some of these results are doubtful; see the notes after them."], "ionisation": {"vertical_ionisation_energy": {"eV": {"ωB97M-V": 7.81, "PBE0-D3(BJ)": 7.89, "r²SCAN-D4": 7.9, "B2GP-PLYP-D3(BJ)": 7.9}, "agreement": "They agree on its sign, and span 0.09 eV (1% of ωB97M-V's).", "of_which_eV": {"spin–orbit": -0.01}}, "adiabatic_ionisation_energy": {"eV": {"ωB97M-V": 7.5, "PBE0-D3(BJ)": 7.61, "r²SCAN-D4": 7.7, "B2GP-PLYP-D3(BJ)": 7.62}, "agreement": "They agree on its sign, and span 0.20 eV (3% of ωB97M-V's).", "of_which_eV": {"zero-point": 0.04, "spin–orbit": -0.01}}, "the_ion's_relaxation_from_the_neutral's_structure_in_ωB97M-V_eV": -0.36, "the_orbital_that_is_emptied_in_ωB97M-V": {"percent_on": {"Ru 4d": 43, "C 2p": 18, "C 2s": 13, "Br 4p": 11, "O 2p": 8, "beyond the free atoms' filled and partly filled shells": 5}, "rms_radius_Å": 1.9, "without_that_electron_it_is_a": "singlet"}}, "attachment": {"vertical_electron_affinity": {"eV": {"ωB97M-V": 2.12, "PBE0-D3(BJ)": 2.2, "r²SCAN-D4": 2.25, "B2GP-PLYP-D3(BJ)": 2.49}, "agreement": "They agree on its sign, and span 0.37 eV (17% of ωB97M-V's).", "of_which_eV": {"spin–orbit": 0.0}}, "adiabatic_electron_affinity": {"eV": {"ωB97M-V": 2.67, "PBE0-D3(BJ)": 2.79, "r²SCAN-D4": 2.91, "B2GP-PLYP-D3(BJ)": 3.07}, "agreement": "They agree on its sign, and span 0.40 eV (15% of ωB97M-V's).", "of_which_eV": {"zero-point": 0.02, "spin–orbit": 0.0}}, "anion's_vertical_detachment_energy": {"eV": {"ωB97M-V": 3.74, "PBE0-D3(BJ)": 3.76, "r²SCAN-D4": 3.74, "B2GP-PLYP-D3(BJ)": 4.06}, "agreement": "They agree on its sign, and span 0.32 eV (9% of ωB97M-V's).", "of_which_eV": {"spin–orbit": -0.01}}, "the_ion's_relaxation_from_the_neutral's_structure_in_ωB97M-V_eV": -0.53, "the_extra_electron's_orbital_in_the_relaxed_anion_in_ωB97M-V": {"percent_on": {"Ru 4d": 47, "C 2p": 19, "O 2p": 13, "C 2s": 10, "Br 4p": 8}, "rms_radius_Å": 1.9, "without_that_electron_it_is_a": "doublet"}}, "breaking": {"a_threshold_is": "The least energy that an electron has to bring, for two parts at rest in their lowest forms. An ion can appear later than that, since no barrier or rate of breaking is calculated, and attachment happens only at the molecule's resonances, which aren't calculated either. A negative threshold means that the step gives out energy. To break a bond into neutrals or an ion pair, an electron usually has to excite the molecule first, which can take several eV more than the energy given. Only the breaks that are listed were calculated, and another, such as one within a ligand or the loss of H2 or HX, may need less.", "breaks": [{"parts": [{"species": "Ru(CO)4", "name": "tetracarbonylruthenium", "spins": {"Ru(CO)4": "singlet", "Ru(CO)4⁺": "doublet", "Ru(CO)4⁻": "doublet"}, "in_ωB97M-V_eV": {"adiabatic ionisation energy": 7.14, "adiabatic electron affinity": 1.7}}, {"species": "Br", "name": "bromine atom", "spins": {"Br": "doublet", "Br⁺": "triplet", "Br⁻": "singlet"}, "in_ωB97M-V_eV": {"adiabatic ionisation energy": 11.71, "adiabatic electron affinity": 3.23}}], "thresholds": [{"bond dissociation energy at 0 K": "RuBr(CO)4 → Ru(CO)4 + Br", "eV": {"ωB97M-V": 2.42, "PBE0-D3(BJ)": 2.42, "r²SCAN-D4": 2.47, "B2GP-PLYP-D3(BJ)": 2.21}, "agreement": "They agree on its sign, and span 0.26 eV (11% of ωB97M-V's).", "of_which_eV": {"zero-point": -0.03, "spin–orbit": -0.15}}, {"dissociative ionisation": "e⁻ + RuBr(CO)4 → Ru(CO)4⁺ + Br + 2 e⁻", "eV": {"ωB97M-V": 9.56, "PBE0-D3(BJ)": 9.9, "r²SCAN-D4": 10.18, "B2GP-PLYP-D3(BJ)": 10.0}, "agreement": "They agree on its sign, and span 0.62 eV (6% of ωB97M-V's).", "of_which_eV": {"zero-point": -0.02, "spin–orbit": -0.15}, "dissociation_energy_of_RuBr(CO)4⁺_into_these_in_ωB97M-V_eV": 2.06}, {"dissociative ionisation": "e⁻ + RuBr(CO)4 → Ru(CO)4 + Br⁺ + 2 e⁻", "eV": {"ωB97M-V": 14.13, "PBE0-D3(BJ)": 14.17, "r²SCAN-D4": 14.28, "B2GP-PLYP-D3(BJ)": 13.88}, "agreement": "They agree on its sign, and span 0.40 eV (3% of ωB97M-V's).", "of_which_eV": {"zero-point": -0.03, "spin–orbit": -0.2}, "dissociation_energy_of_RuBr(CO)4⁺_into_these_in_ωB97M-V_eV": 6.63}, {"dissociative attachment": "e⁻ + RuBr(CO)4 → Ru(CO)4⁻ + Br", "eV": {"ωB97M-V": 0.72, "PBE0-D3(BJ)": 0.5, "r²SCAN-D4": 0.35, "B2GP-PLYP-D3(BJ)": 0.25}, "agreement": "They agree on its sign, and span 0.47 eV (65% of ωB97M-V's).", "of_which_eV": {"zero-point": -0.07, "spin–orbit": -0.15}, "dissociation_energy_of_RuBr(CO)4⁻_into_these_in_ωB97M-V_eV": 3.39}, {"dissociative attachment": "e⁻ + RuBr(CO)4 → Ru(CO)4 + Br⁻", "eV": {"ωB97M-V": -0.81, "PBE0-D3(BJ)": -0.84, "r²SCAN-D4": -0.86, "B2GP-PLYP-D3(BJ)": -1.02}, "agreement": "They agree on its sign, and span 0.21 eV (26% of ωB97M-V's).", "of_which_eV": {"zero-point": -0.03, "spin–orbit": 0.01}, "dissociation_energy_of_RuBr(CO)4⁻_into_these_in_ωB97M-V_eV": 1.86}, {"ion pair": "e⁻ + RuBr(CO)4 → Ru(CO)4⁺ + Br⁻ + e⁻", "eV": {"ωB97M-V": 6.33, "PBE0-D3(BJ)": 6.64, "r²SCAN-D4": 6.86, "B2GP-PLYP-D3(BJ)": 6.77}, "agreement": "They agree on its sign, and span 0.53 eV (8% of ωB97M-V's).", "of_which_eV": {"zero-point": -0.02, "spin–orbit": 0.0}}]}, {"parts": [{"species": "RuBr(CO)3", "name": "bromotricarbonylruthenium", "spins": {"RuBr(CO)3": "doublet", "RuBr(CO)3⁺": "singlet", "RuBr(CO)3⁻": "singlet"}, "in_ωB97M-V_eV": {"adiabatic ionisation energy": 8.02, "adiabatic electron affinity": 2.59}}, {"species": "CO", "name": "carbon monoxide", "spins": {"CO": "singlet", "CO⁺": "doublet"}, "in_ωB97M-V_eV": {"adiabatic ionisation energy": 14.21}, "notes": ["No form of CO⁻ was found that holds its electron and lies less than 1 eV above CO, in ωB97X-D3(BJ) and without zero-point energy."]}], "thresholds": [{"bond dissociation energy at 0 K": "RuBr(CO)4 → RuBr(CO)3 + CO", "eV": {"ωB97M-V": 0.92, "PBE0-D3(BJ)": 1.18, "r²SCAN-D4": 1.32, "B2GP-PLYP-D3(BJ)": 1.23}, "agreement": "They agree on its sign, and span 0.40 eV (43% of ωB97M-V's).", "of_which_eV": {"zero-point": -0.08, "spin–orbit": -0.01}}, {"dissociative ionisation": "e⁻ + RuBr(CO)4 → RuBr(CO)3⁺ + CO + 2 e⁻", "eV": {"ωB97M-V": 8.94, "PBE0-D3(BJ)": 9.15, "r²SCAN-D4": 9.2, "B2GP-PLYP-D3(BJ)": 9.18}, "agreement": "They agree on its sign, and span 0.26 eV (3% of ωB97M-V's).", "of_which_eV": {"zero-point": -0.05, "spin–orbit": -0.01}, "dissociation_energy_of_RuBr(CO)4⁺_into_these_in_ωB97M-V_eV": 1.44}, {"dissociative ionisation": "e⁻ + RuBr(CO)4 → RuBr(CO)3 + CO⁺ + 2 e⁻", "eV": {"ωB97M-V": 15.13, "PBE0-D3(BJ)": 15.16, "r²SCAN-D4": 15.16, "B2GP-PLYP-D3(BJ)": 15.25}, "agreement": "They agree on its sign, and span 0.12 eV (1% of ωB97M-V's).", "of_which_eV": {"zero-point": -0.08, "spin–orbit": -0.01}, "dissociation_energy_of_RuBr(CO)4⁺_into_these_in_ωB97M-V_eV": 7.64}, {"dissociative attachment": "e⁻ + RuBr(CO)4 → RuBr(CO)3⁻ + CO", "eV": {"ωB97M-V": -1.67, "PBE0-D3(BJ)": -1.62, "r²SCAN-D4": -1.67, "B2GP-PLYP-D3(BJ)": -2.03}, "agreement": "They agree on its sign, and span 0.41 eV (25% of ωB97M-V's).", "of_which_eV": {"zero-point": -0.09, "spin–orbit": 0.0}, "dissociation_energy_of_RuBr(CO)4⁻_into_these_in_ωB97M-V_eV": 1.0}, {"ion pair": "e⁻ + RuBr(CO)4 → RuBr(CO)3⁻ + CO⁺ + e⁻", "eV": {"ωB97M-V": 12.54, "PBE0-D3(BJ)": 12.36, "r²SCAN-D4": 12.16, "B2GP-PLYP-D3(BJ)": 12.0}, "agreement": "They agree on its sign, and span 0.54 eV (4% of ωB97M-V's).", "of_which_eV": {"zero-point": -0.09, "spin–orbit": 0.0}}]}], "notes": ["In ωB97M-V the lowest dissociative ionisation here is e⁻ + RuBr(CO)4 → RuBr(CO)3⁺ + CO + 2 e⁻, at 8.94 eV. It's the lowest in the other methods too.", "In ωB97M-V the lowest dissociative attachment here is e⁻ + RuBr(CO)4 → RuBr(CO)3⁻ + CO, at -1.67 eV. It's the lowest in the other methods too."]}, "structures": [{"species": "RuBr(CO)4", "spin": "doublet", "⟨S²⟩_in_ωB97M-V": 0.75, "spins_relaxed": ["doublet", "quartet"], "starts_relaxed": {"by the learned potential": 22, "by DFT": 6}, "in_ωB97X-D3(BJ)": {"parts": [{"part": "Ru", "count": 1, "Hirshfeld_charge_e": 0.26, "Hirshfeld_spin": 0.61}, {"part": "Br", "count": 1, "distances_Å": {"Ru–Br": 2.494}, "Hirshfeld_charge_e": -0.29, "Hirshfeld_spin": 0.09}, {"part": "CO", "count": 2, "distances_Å": {"Ru–C": 1.967}, "Hirshfeld_charge_e": 0.03, "Hirshfeld_spin": 0.08}, {"part": "CO", "count": 1, "distances_Å": {"Ru–C": 1.904}, "Hirshfeld_charge_e": -0.03, "Hirshfeld_spin": 0.06}, {"part": "CO", "count": 1, "distances_Å": {"Ru–C": 1.947}, "Hirshfeld_charge_e": 0.01, "Hirshfeld_spin": 0.07}], "angles_degrees": {"Br–Ru–C": [85, 100, 163], "C–Ru–C": [93, 96, 97, 166]}, "zero_point_energy_eV": 0.929, "atoms_Å": "Ru 0.000 0.000 0.000; Br -1.822 -1.366 -1.017; C 1.180 -0.899 -1.292; O 1.830 -1.452 -2.031; C 1.264 1.383 0.335; O 2.025 2.201 0.547; C -1.449 0.970 0.909; O -2.305 1.488 1.432; C 0.465 -1.128 1.517; O 0.757 -1.760 2.410"}}, {"species": "RuBr(CO)4⁺", "spin": "singlet", "spins_relaxed": ["singlet", "triplet"], "starts_relaxed": {"by the learned potential": 26, "by DFT": 3}, "in_ωB97X-D3(BJ)": {"parts": [{"part": "Ru", "count": 1, "Hirshfeld_charge_e": 0.43}, {"part": "Br", "count": 1, "distances_Å": {"Ru–Br": 2.395}, "Hirshfeld_charge_e": -0.08}, {"part": "CO", "count": 2, "distances_Å": {"Ru–C": 2.009}, "Hirshfeld_charge_e": 0.18}, {"part": "CO", "count": 1, "distances_Å": {"Ru–C": 1.958}, "Hirshfeld_charge_e": 0.14}, {"part": "CO", "count": 1, "distances_Å": {"Ru–C": 1.867}, "Hirshfeld_charge_e": 0.15}], "angles_degrees": {"Br–Ru–C": [85, 86, 109, 162], "C–Ru–C": [89, 92, 94, 171]}, "zero_point_energy_eV": 0.967, "atoms_Å": "Ru 0.000 0.000 0.000; Br -1.766 -1.204 -1.080; C 1.237 -1.035 -1.198; O 1.895 -1.641 -1.867; C 1.329 1.376 0.416; O 2.081 2.181 0.629; C -1.465 0.895 1.043; O -2.307 1.358 1.613; C 0.556 -0.966 1.498; O 0.855 -1.584 2.389"}}, {"species": "RuBr(CO)4⁻", "spin": "singlet", "spins_relaxed": ["singlet", "triplet"], "starts_relaxed": {"by the learned potential": 23, "by DFT": 4}, "in_ωB97X-D3(BJ)": {"parts": [{"part": "Ru", "count": 1, "Hirshfeld_charge_e": 0.13}, {"part": "Br", "count": 1, "distances_Å": {"Ru–Br": 2.595}, "Hirshfeld_charge_e": -0.41}, {"part": "CO", "count": 3, "distances_Å": {"Ru–C": 1.933}, "Hirshfeld_charge_e": -0.18}, {"part": "CO", "count": 1, "distances_Å": {"Ru–C": 1.849}, "Hirshfeld_charge_e": -0.16}], "angles_degrees": {"Br–Ru–C": [87, 180], "C–Ru–C": [93, 120]}, "zero_point_energy_eV": 0.912, "atoms_Å": "Ru 0.000 0.000 0.000; Br -1.897 -1.685 -0.545; C 0.841 -0.571 -1.644; O 1.344 -0.909 -2.619; C 1.352 1.200 0.386; O 2.194 1.950 0.624; C -1.350 1.382 -0.047; O -2.149 2.207 -0.075; C 0.289 -1.006 1.626; O 0.467 -1.600 2.591"}}], "notes_on_the_results": {"doubts": ["ωB97M-V lies 0.34 eV outside the other functionals' range for e⁻ + RuBr(CO)4 → Ru(CO)4⁺ + Br + 2 e⁻ (and over 0.3 eV for 1 more threshold), so the main value is unsure. In smaller compounds of transition metals where it did so, CCSD(T) usually lay towards the others."]}, "run_times": ["search over shapes, conformers and spins, with the learned potential OrbMol-v2, 2 runs (8 to 10 atoms): 22 to 26 s each on 4 vCPUs (AMD EPYC).", "ωB97X-D3(BJ) relaxations of a neutral species, with its vibrations, and its single points in four functionals and with spin–orbit coupling, and its ions at that structure, its Hartree–Fock orbitals and its dipole in small fields, in PySCF, 3 runs (8 to 10 atoms): 1,235 to 4,733 s each on 8 vCPUs (AMD EPYC).", "search over the ions' shapes, conformers and spins, with the learned potential OrbMol-v2, 3 runs (8 to 10 atoms): 23 to 53 s each on 4 vCPUs (AMD EPYC, Intel Xeon).", "ωB97X-D3(BJ) relaxations of a cation, with its vibrations, and its single points in four functionals and with spin–orbit coupling, in PySCF, 3 runs (8 to 10 atoms): 1,551 to 1,967 s each on 8 vCPUs (AMD EPYC).", "ωB97X-D3(BJ) relaxations of an anion, with its vibrations, and its single points in four functionals and with spin–orbit coupling, in PySCF, 3 runs (8 to 10 atoms): 1,226 to 3,536 s each on 8 vCPUs (AMD EPYC, Intel Xeon).", "ωB97X-D3(BJ) relaxations of a neutral species, with its vibrations, and its single points in four functionals and with spin–orbit coupling, and its ions at that structure, its Hartree–Fock orbitals and its dipole in small fields, in PySCF, 2 runs (1 to 2 atoms): 18 to 21 s each on 4 vCPUs (AMD EPYC).", "ωB97X-D3(BJ) relaxations of a cation, with its vibrations, and its single points in four functionals and with spin–orbit coupling, in PySCF, 2 runs (1 to 2 atoms): 17 to 26 s each on 4 vCPUs (AMD EPYC).", "ωB97X-D3(BJ) relaxations of an anion, with its vibrations, and its single points in four functionals and with spin–orbit coupling, in PySCF (1 atoms): 22 s on 4 vCPUs (AMD EPYC).", "ωB97X-D3(BJ) relaxations of an anion, in PySCF (2 atoms): 14 s on 4 vCPUs (AMD EPYC)."]}